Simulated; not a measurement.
{"formula": "LiPr2(CN2)2F3", "space_group": "C2/c", "property": "electronic permittivity and Born charges", "method": {"name": "HSE06 perturbation theory, with the ions held, on the structure from r²SCAN", "program": "our DFT code", "known_error": "In our tests of HSE06 on 19 crystals without moments, the electronic permittivity was typically 2% from the measured one, and at worst 35% too low, but no tested crystal had 4f in the core."}, "notes": ["The indices and the reflectance, at normal incidence, hold well below the gap and above the vibrations, and the polarisability is by Clausius and Mossotti's relation. A single permittivity is a mean over directions, and the single index and the reflectance follow from the mean electronic permittivity. The principal indices are listed lowest first, and the birefringence is their spread.", "Tensors have x along a and y in the plane of a and b, and a Born tensor is that of the atom at its site's listed position, with a row for each direction of the field. An element's sites are numbered in the structure's order.", "The structure's stability wasn't tested in HSE06.", "The remaining notes are on the crystal's structure and ground state.", "Pr is calculated as trivalent, with its 4f electrons held in the core, so their moment and levels are left out. Its PAW file is pslibrary's, regenerated with an added f projector that was set by agreement with VASP.", "Pr's filled 4f level can really lie above the anions' bands, and narrow the gap greatly.", "The gap in r²SCAN is usually too narrow, unless a real 4f level lies inside it."], "caution": "Some of these results are doubtful; see the notes after them.", "structure": {"cell": {"a": 11.631, "b": 6.591, "c": 8.531, "beta": 115.26}, "sites": [["Li", "4e", 0, 0.0947, 0.25], ["Pr", "8f", 0.2133, 0.4953, 0.3322], ["C", "8f", 0.0241, 0.2504, 0.9528], ["N", "8f", 0.086, 0.2017, 0.6331], ["N", "8f", 0.1364, 0.2997, 0.0362], ["F", "4e", 0, 0.3929, 0.25], ["F", "8f", 0.1862, 0.1227, 0.3654]], "relaxed_in": "r²SCAN", "starting_structure": "a calculated one from the Materials Project"}, "values": {"electronic_permittivity": 3.51, "refractive_index": 1.87, "principal_refractive_indices": [1.723, 1.759, 2.114], "birefringence": 0.391, "reflectance_below_the_gap": 0.092, "electronic_polarisability_Å3_per_formula_unit": 16.1, "electronic_permittivity_tensor": [[3.99, 0, 0.7], [0, 3.1, 0], [0.7, 0, 3.45]], "born_charges_e": [{"site": "Li", "mean": 1.17, "tensor": [[1.07, 0, -0.03], [0, 1.31, 0], [-0.1, 0, 1.13]]}, {"site": "Pr", "mean": 4.15, "tensor": [[4.51, -0.21, 0.38], [-0.3, 3.89, 0.21], [0.44, 0.01, 4.04]]}, {"site": "C", "mean": 1.69, "tensor": [[3.29, 1.11, 2.17], [0.77, 0.26, 0.57], [2.16, 0.81, 1.52]]}, {"site": "N1", "mean": -2.06, "tensor": [[-3.0, 0.68, -1.37], [0.56, -1.39, 0.12], [-1.3, 0.2, -1.8]]}, {"site": "N2", "mean": -2.26, "tensor": [[-3.04, -0.47, -1.09], [-0.38, -1.5, -0.16], [-1.2, -0.26, -2.24]]}, {"site": "F1", "mean": -1.31, "tensor": [[-1.95, 0, -0.21], [0, -1.03, 0], [-0.23, 0, -0.96]]}, {"site": "F2", "mean": -1.44, "tensor": [[-1.32, 0.02, 0.03], [0.05, -1.39, 0.1], [0.07, 0.17, -1.61]]}]}, "ground_state": {"method": "r²SCAN", "program": "our DFT code", "energy_above_hull_meV_per_atom": 0, "magnetic_order_without_4f_moments": "none"}, "notes_on_the_results": {"notes": ["The field's k-mesh was a little too coarse. So HSE06's response is corrected by two thirds of the change that r²SCAN shows from that mesh to a converged one, since HSE06's electronic permittivity changed by about that share in our tests. Uncorrected, the mean electronic permittivity is 3.50."]}, "run_times": {"this_property": ["Our DFT code, HSE06 single point (24 atoms, 12 k-points): 61 s on 16 vCPUs (AMD EPYC).", "Our DFT code, HSE06 DFPT permittivity and Born charges with their ground state (24 atoms, 12 k-points): 12 min on 16 vCPUs (AMD EPYC).", "Our DFT code, r²SCAN DFPT permittivity and Born charges with their ground state, 2 runs (24 atoms): 27 s (12 k-points) and 5.2 min (30 k-points, 240-point k-mesh for the field's response in a reduced basis) on 16 vCPUs (AMD EPYC).", "Together these used 4.9 vCPU-hours."]}}